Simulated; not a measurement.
{"formula": "WO3", "space_group": "P2_1/c", "property": "point defect", "of": {"defect": "Nb on W's site"}, "method": {"name": "HSE06 supercell at one k-point, with the atoms relaxed from where r²SCAN left them after a search in PBEsol, and corrected for its size, with r²SCAN's changes of energy in a larger supercell of 160 atoms", "program": "VASP 6.6.1, with our DFT code for the band gap and the permittivities, and pydefect 0.10.1 for the correction", "known_error": "Only two deep acceptors' levels were checked, which were 0.06 and 0.13 eV deeper than measured; those tests had no larger supercell and no relaxation in the hybrid."}, "notes": ["Charges from +3 to −1 were calculated, in a supercell of 64 atoms whose images lie 10.4 Å apart. There, at one mean-value k-point, away from Γ, VASP relaxed 52 defect structures with PBEsol, and then, with r²SCAN, the best at each charge that the defect held. A relaxation stops, often at its first step in the second functional, once it is predicted to gain under 4 meV more in the first or 8 meV in the second, and that gain is counted. One that runs out of steps may have up to 50 meV left. The size correction (after Kumagai and Oba) uses a static permittivity of 10 to 60 by axis.", "Where Nb has a partly filled d or f shell, its levels are less sure, since its starting structures and spins are r²SCAN's, and a hybrid too can misplace such a shell.", "Only the nearest neighbours are listed, so longer bonds may be left out.", "In such a compound of W, HSE06's gap may be too wide as well as too narrow, and the levels' depths err with it.", "The remaining notes are on the crystal's structure and ground state.", "The gap in r²SCAN is typically 20 to 30% too narrow, by our tests."], "caution": "Some of these results are doubtful; see the notes after them.", "values": {"host_band_gap_eV": 3.08, "stable_charges": null, "transition_levels": [{"charges": "+2/-1", "above_valence_band_eV": null, "below_conduction_band_eV": null}]}, "structure": {"cell": {"a": 5.285, "b": 5.193, "c": 7.742, "beta": 91.37}, "sites": [["W", "4e", 0.2458, 0.2351, 0.2139], ["O", "4e", 0.0395, 0.5372, 0.2827], ["O", "4e", 0.2482, 0.1849, 0.4941], ["O", "4e", 0.4687, 0.5315, 0.7173]], "relaxed_in": "r²SCAN", "starting_structure": "a calculated one from the Materials Project"}, "ground_state": {"method": "r²SCAN", "program": "our DFT code", "energy_above_hull_meV_per_atom": 0, "magnetic_order": "none"}, "notes_on_the_results": {"notes": ["VASP then relaxed the perfect cell and six of the defect's structures in HSE06, on the same lattice. The perfect cell's atoms moved by up to 0.06 Å, which gained 0.16 eV, and the defect's structures were given the same moves beforehand. The valence-band top is the perfect cell's highest level, moved by r²SCAN's step from its k-point to the true top. The gap of 3.08 eV is HSE06's by our DFT code on r²SCAN's structure, less the 0.01 eV by which relaxing narrowed it at the cell's k-point. These values leave out spin–orbit coupling, which narrows the ground state's gap by 0.02 eV.", "The study in r²SCAN has these doubts. The closed shell at a charge of +1 came out unstable beside a stable open one, from whose structure it wasn't started. So a lower form or spin of it may have been missed, and its energy and levels aren't settled. The hybrid started only from its structures, so a level beside a charge of +1 isn't settled here either.", "With r²SCAN, VASP also relaxed the states that are stable or nearly so in a larger supercell, of 160 atoms whose images lie 13.9 Å apart, and corrected them likewise. That changed their energies by −0.11 eV at +2, +0.01 eV at +1, −0.02 eV at 0 and +0.02 eV at −1. HSE06 wasn't run in that cell, and its energies at those charges are given the same changes.", "As the Fermi level rises through the gap, the defect's charge seems to go from +2 to −1. (+2/−1) isn't settled, and came out 1.06 eV above the valence-band top and 2.02 eV below the conduction-band bottom. It takes more than one electron at once (negative U), and there the charge +1 lies 0.36 eV higher and 0 lies 0.45 eV higher.", "Counting from the valence-band top, the study from r²SCAN's energies, in HSE06's gap of 3.09 eV on r²SCAN's structure, has (+2/−1) at 0.99 eV. Not all of that study's levels are settled.", "At a charge of −1, it has 5 O at 1.81 to 2.07 Å, where W had 5 O at 1.74 to 1.99 Å. At a charge of +2, with one unpaired electron and 92% of the atoms' spin on two O, it has 6 O at 1.84 to 2.20 Å, where W had 5 O at 1.74 to 1.99 Å, and lies 0.6 Å off the site, and one O atom has moved 1.4 Å off its site.", "At a charge of +1 it can rearrange, but the best such structure that was found misses being stable by 0.36 eV where it comes nearest: it has 6 O at 1.84 to 2.14 Å, where W had 5 O at 1.74 to 1.99 Å, and lies 0.3 Å off the site, and one O atom has moved 1.3 Å off its site.", "At a charge of +3 the run of a structure that isn't among the stable ones in r²SCAN didn't finish soundly, and is left out.", "The defect's own relaxation in HSE06 gained 0.05 eV at +2, 0.05 eV at +1, 0.39 eV at 0 and 0.01 eV at −1.", "The following capture's numbers are only for information, and aren't settled, since one of its two states isn't counted as stable. At a charge of 0 the defect can capture an electron from the conduction-band bottom, which frees 2.47 eV. The atoms then move, by 3.2 amu^½ Å in mass-weighted distance, and give 1.54 eV to phonons, so the emission peaks at 0.93 eV. Of that relaxation, 0.35 eV is the correction for the cell's size, mostly for the ions' polarisation beyond it. The motion and its forces are only those within the cell. By the forces that set off that motion, the phonons' mean energy is 58 meV, and so the Huang–Rhys factor is 26. That makes the band 0.70 eV wide at half its height in the cold, and 0.78 eV at 300 K. The two states' parabolas cross 0.14 eV up, which is the classical barrier to capture without light. Any error in HSE06's gap passes into these energies. This capture is at the level (0/−1), 0.61 eV above the valence-band top and 2.47 eV below the conduction-band bottom. That isn't among the levels above, since the state at a charge of 0 misses being stable by 0.45 eV where it comes nearest. In that state, with one unpaired electron and 67% of the atoms' spin on one O, it has 6 O at 1.85 to 2.10 Å, where W had 6 O at 1.74 to 2.18 Å."]}, "run_times": {"this_property": ["Our DFT code, r²SCAN single point (16 atoms, 48 k-points): 5 s on 4 vCPUs (AMD EPYC).", "Our DFT code, HSE06 single point with band energies (16 atoms, 48 k-points, bands at 4 k-points): 72 s on 16 vCPUs (Intel Xeon).", "Our DFT code, r²SCAN single point with band energies (16 atoms, 96 k-points, bands at 4 k-points): 7 s on 4 vCPUs (AMD EPYC).", "Our DFT code, r²SCAN DFPT Γ-point phonons, permittivity and Born charges with their ground state (16 atoms, 72 k-points, further k-points of its own for the field's response): 84 s on 16 vCPUs (Intel Xeon).", "pydefect, finite-size charge corrections, 70 runs: 1 to 4 s each on 4 vCPUs, summing to 2.4 min.", "Its runs, timed or not, include those on the perfect crystal, and the semilocal search for the defect's structures."]}}